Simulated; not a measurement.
{"formula": "NiZn4", "space_group": "I4/m", "property": "orbital make-up of the electronic states", "method": {"name": "r²SCAN, with Löwdin's projections of the states", "program": "our DFT code", "known_error": "In our tests on 61 crystals, our DFT code and VASP agreed within 0.05 eV on a centre and 1 point on a share nine times in ten, but another choice of orbitals often changes a share by 10 to 60% of itself, and typically moves a centre by 0.1 eV, or by 0.3 for an early metal's d and 0.7 for a metal's p."}, "notes": ["Our DFT code projects the states on free atoms' orbitals, made orthogonal by Löwdin's method, and our own script averages over energy, so counts and shares are approximate.", "A shell's centre is the mean energy of the middle 80% of its filled states, over all its element's atoms, and its marks are the means around their 10% and 90% points. Its count includes its share of the bonds, so a formally empty shell has one too.", "In our tests against measurement (in arXiv:1505.05245 and arXiv:2007.11150), r²SCAN put the d states of Zn and Cd 1.6 to 3.2 eV too high.", "Energies are from the Fermi level, and states are counted down to −12 eV, or −17 for Zn 3d. A shell may have gaps between its marks, so its centre is a mean and needn't be a level. Weight in a distant band can pull a mark far out, and the centre too.", "Densities of states are of both spins, and are converged to about 5%, except beside narrow peaks and in dips. Those at the Fermi level are averaged over about 0.1 eV, so beside a steep edge they take in its tail."], "caution": "Some of these results are doubtful; see the notes after them.", "values": {"filled_shells": {"Ni 3d": {"electrons_per_atom": 9.1, "centre_eV": -1.87, "lower_mark_eV": -3.2, "upper_mark_eV": -1.1}, "Zn 3d": {"electrons_per_atom": 10.0, "centre_eV": -7.93, "lower_mark_eV": -8.6, "upper_mark_eV": -7.3}}, "states_at_the_fermi_level_per_eV_per_atom": 0.23, "mean_states_per_eV_per_atom_in_ranges_from_the_fermi_level": {"−1.5 to 0 eV": 0.44, "−0.3 to 0 eV": 0.21, "0 to 0.3 eV": 0.24, "0 to 1.5 eV": 0.26}, "shares_at_the_fermi_level_percent": {"Ni 3d": 28, "Zn 3d": 2, "the rest": 70}, "states_at_the_fermi_level_per_eV_per_atom_of_its_element": {"Ni 3d": 0.32, "Zn 3d": 0.005}}, "structure": {"cell": {"a": 5.907, "c": 3.68}, "sites": [["Ni", "2a", 0, 0, 0], ["Zn", "8h", 0.2072, 0.3971, 0]], "relaxed_in": "r²SCAN", "starting_structure": "a calculated one from the Alexandria database"}, "ground_state": {"method": "r²SCAN", "program": "our DFT code", "energy_above_hull_meV_per_atom": 49, "magnetic_order": "none"}, "notes_on_the_results": {"notes": ["Within 1.5 eV of the Fermi level the density of states, per eV and atom and averaged over about 0.1 eV, is highest (0.87) at the lower end of that range. Within 1.5 eV of the Fermi level it is lowest (0.21) at +0.85 eV.", "The rest of the states lies in shells that aren't named, such as most elements' outer s, or in no orbital, as between the atoms. At the Fermi level it is so large that the named shells are a poor description. Most metals' empty p shells aren't projected on, so their neighbours' counts and shares take in part of that weight."]}, "run_times": {"this_property": ["Our DFT code, r²SCAN single point with density of states (5 atoms, 11×11×11 k-mesh, 21×21×21 k-mesh for the density of states): 18 s on 16 vCPUs (AMD EPYC)."]}}